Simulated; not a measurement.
{"formula": "Ta4AlC3", "space_group": "P6_3/mmc", "property": "the elastic constants, and the bulk, shear and Young's moduli", "method": {"name": "small strains, starting from the crystal as relaxed in r²SCAN+rVV10", "program": "our DFT code", "run_in": "r²SCAN+rVV10", "as_run": ["Our DFT code strained the relaxed crystal, in r²SCAN+rVV10."], "in_general": "The cell is strained slightly along each independent direction, its atoms are relaxed, and the elastic constants are read from the stresses, in the ground state's own method and magnetic order. The moduli are Hill's means for a dense polycrystal at 0 K. They say how a perfect crystal gives at first, and nothing of when it yields or breaks. Our DFT code, VASP or ABINIT gives the forces and stresses, and our own scripts fit the constants to them. Outside our DFT code they also relax the atoms, and they correct VASP's stress for its cutoff.", "caveats": ["Two forms have this group. This is β, with some Ta in trigonal prisms of C, and α is calculated apart."]}, "notes": ["Our DFT code strained the relaxed crystal, in r²SCAN+rVV10."], "values": {"bulk_modulus_in_GPa": 255, "shear_modulus_in_GPa": 161, "Young's_modulus_in_GPa": 400}, "structure": {"cell": {"a": 3.082, "c": 24.574}, "sites": [["Ta", "4f", "1/3", "2/3", 0.0547], ["Ta", "4f", "1/3", "2/3", 0.6594], ["Al", "2c", "1/3", "2/3", 0.25], ["C", "2a", 0, 0, 0], ["C", "4e", 0, 0, 0.1104]], "relaxed_in": "r²SCAN+rVV10", "starting_structure": "a calculated one from the Materials Project"}, "notes_on_the_results": {"notes": ["Elastic constants in GPa (atoms relaxed under strains of about 2%, x along a and y in the plane of a and b): C₁₁ = 494, C₁₂ = 138, C₁₃ = 146, C₃₃ = 451, C₄₄ = 148.", "A polycrystal, by Hill's mean: bulk modulus 255 GPa, shear modulus 161 GPa, Young's modulus 400 GPa, Poisson's ratio 0.24."]}, "run_times": {"this_calculation": ["Our DFT code, r²SCAN+rVV10 relaxation in a fixed cell for the elastic constants, 4 runs (16 atoms, 1,452 k-points): from 32 s (6 steps) to 2.1 min (5 steps) on 16 vCPUs, summing to 5.2 min."]}}